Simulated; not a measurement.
{"material": "amorphous SiO₂/largely crystalline HfO₂ with an oxide layer of 75% Mg and 25% Ga", "family": "dipole layers between amorphous silica and largely crystalline hafnia", "design": {"dopant": "Ga", "codopant": "Mg", "share": 75}, "added_cations_1e14_per_cm2": {"Ga": 1.81, "Mg": 5.44}, "method": "Learned potentials made this structure. NEP89 quenched the two films, and PET-MAD relaxed them, and then, with every mass set to 25 u, melted the middle of the stack at 5000 K, held it at 3200 K for 4.5 ps, cooled it to 1400 K in 9 ps and then to 100 K, and relaxed it. r²SCAN at 500 eV (PAW, Γ point, dipole correction) then relaxed it for up to 12 steps, towards 0.12 eV/Å. Atoms tagged 0 stayed where the potentials put them, and those tagged 2 moved as one body. The undoped stacks' and crystalline oxides' values were calculated beforehand in the DFT code, with the same PAW files. A threshold shift is the vacuum step of a blank, which is the same stack with a layer of HfO₂, less this stack's.", "check_against_measurements": "This method missed its check: for six elements, differences between mean shifts were 0.32 V off, where 0.25 was allowed and predicting no change gives 0.44. That supports a large change's direction, and not its size. The other quantities are unchecked. No measured shift was compared for Ga.", "limits": "There is no silicon channel, gate metal or fixed charge, and the layer was put at the interface by hand. The potentials have no explicit long-range electrostatics. PET-MAD's energies favour large dipoles more than r²SCAN's do, so it probably exaggerates differences between layers. The slab's free faces can set its gap. The melt's height is fixed by an assumed volume for each oxide, which the added thickness mostly repeats.", "note": "This is one small glass. Its step scatters from glass to glass by 0.6 to 1.2 V, depending on the layer, so only the mean of many is a prediction. A state's shares are as the DFT code divides it among the atoms, and another division would give other shares.", "zero_of_the_shifts": "The blank only adds HfO₂ to HfO₂, which should shift nothing, yet its vacuum step lies 0.26 ± 0.05 V from that of the stack with no layer, for an unknown cause. So the zero of these shifts is unsure by about that much, and those from the blank were mostly more negative than the measured ones. This layer's mean shift is negative from the blank and positive from the stack with no layer, so the calculation doesn't show which way it moves a threshold.", "threshold_shift_of_all_cells_V": {"mean": -0.257, "standard_error": 0.077, "cells": 128, "mean_from_the_stack_with_no_layer": 0.007}, "r2SCAN": {"vacuum_step_hafnia_less_silica_eV": -1.099, "slab_gap_eV": 4.165, "highest_filled_state_shares": {"O": 0.94, "Si": 0.0, "Hf": 0.06, "Mg": 0.0, "Ga": 0.0}, "lowest_empty_state_shares": {"O": 0.41, "Si": 0.0, "Hf": 0.58, "Mg": 0.0, "Ga": 0.0}, "threshold_shift_V": -0.46, "largest_force_left_eV_per_angstrom": 0.092, "dopants": {"Ga": {"effective_coordination_number": 3.81, "oxygen_bond_angstrom": 1.851, "share_of_its_oxygens_on_Si": 0.62, "share_of_its_oxygens_on_Hf": 0.25}, "Mg": {"effective_coordination_number": 4.41, "oxygen_bond_angstrom": 2.027, "share_of_its_oxygens_on_Si": 0.39, "share_of_its_oxygens_on_Hf": 0.7}}, "Si_O_Si_bridges": 41, "oxygens_on_one_Si": 14, "O_O_bonds": 0}, "structure_from_the_learned_potentials": {"cell_angstrom": [10.5, 10.5, 28.0], "elements": "O O Si O O O O Si Si O O Si O O O Si O O Si Si Si O O Si O O O Si O O Si Si O O O O O Si Si O O O Si Si O O Si O O Si O O O O O O O O O Si O Si Si O O O O Si Si O O Si O Hf O Hf O Hf Hf O O Hf Hf O O O O Hf O O O O O O O Hf O Hf O Hf O Hf O O Hf O O Hf O O O Hf O Hf O O O O O Hf O O O Hf O O O O Hf Hf O Hf Hf Hf O O O Hf O O O O O Hf O Mg O Mg Mg O Ga O O O O Mg O Mg O Mg Ga", "tags": "01110100010100111001001000001100110001001010111011101010000110101111011111221112112122221122211211111212211122222222111112111212122112122221122211111111111111111", "positions_angstrom": [[2.293, 9.936, 7.166], [7.824, 0.751, 10.149], [5.693, 0.713, 15.606], [2.298, 8.058, 11.141], [10.026, 10.475, 7.371], [8.682, 6.138, 12.148], [7.614, 9.796, 6.062], [3.198, 8.731, 6.572], [0.568, 2.601, 8.639], [3.347, 1.145, 12.242], [9.346, 1.275, 5.274], [4.406, 1.738, 11.193], [1.461, 1.271, 8.647], [9.196, 4.045, 5.406], [3.751, 6.497, 12.658], [6.217, 6.453, 9.791], [7.666, 8.384, 12.539], [6.15, 9.936, 8.218], [1.002, 10.329, 8.065], [6.603, 3.958, 11.852], [3.392, 6.002, 7.448], [3.493, 7.612, 7.724], [6.73, 4.443, 13.434], [0.441, 7.893, 5.771], [5.853, 1.203, 6.256], [0.282, 7.858, 7.413], [1.754, 5.787, 7.514], [6.083, 5.442, 6.713], [7.581, 7.349, 10.075], [5.232, 0.467, 10.554], [0.398, 6.431, 8.223], [9.341, 2.633, 6.195], [6.215, 5.138, 10.769], [3.664, 2.546, 9.992], [2.081, 8.043, 5.499], [0.166, 2.857, 7.097], [4.703, 9.292, 6.09], [3.032, 3.965, 9.606], [6.062, 10.117, 6.601], [10.09, 9.16, 5.19], [2.993, 4.874, 10.926], [6.029, 2.026, 8.717], [3.853, 7.682, 11.54], [9.2, 10.286, 5.966], [0.919, 9.407, 9.403], [1.476, 3.791, 9.204], [10.12, 2.08, 13.507], [9.614, 5.577, 7.627], [9.712, 1.602, 11.993], [2.939, 5.105, 12.509], [9.739, 2.462, 9.531], [6.267, 6.156, 8.156], [4.456, 8.921, 12.376], [4.55, 5.86, 6.246], [8.788, 2.494, 16.855], [10.116, 6.56, 5.259], [7.469, 5.895, 5.94], [5.995, 3.833, 6.717], [8.076, 2.392, 7.174], [6.36, 0.589, 9.408], [9.435, 3.51, 13.982], [9.087, 5.544, 6.051], [8.777, 1.981, 10.726], [3.85, 4.76, 8.417], [9.959, 8.339, 11.262], [1.454, 5.077, 13.148], [4.872, 7.287, 10.308], [0.848, 8.186, 10.422], [6.465, 2.39, 7.199], [5.466, 2.785, 11.862], [0.565, 6.695, 9.772], [8.511, 7.591, 11.396], [6.308, 1.895, 18.457], [0.041, 3.847, 17.474], [4.714, 0.587, 20.801], [8.206, 1.849, 22.38], [9.387, 6.909, 18.366], [10.137, 6.914, 16.413], [5.061, 3.551, 17.758], [6.452, 3.0, 22.808], [3.738, 4.794, 18.605], [8.344, 2.119, 18.909], [9.952, 4.434, 21.277], [1.145, 10.479, 16.935], [4.713, 5.836, 20.795], [9.959, 0.558, 22.754], [1.202, 0.592, 20.796], [4.708, 7.096, 22.377], [9.644, 0.882, 14.46], [9.249, 4.162, 19.054], [9.961, 8.249, 22.806], [8.209, 8.565, 20.993], [4.71, 8.563, 20.988], [2.704, 9.494, 14.735], [4.686, 10.398, 16.683], [4.706, 1.849, 22.38], [3.653, 2.027, 18.323], [4.935, 0.396, 18.697], [3.726, 4.376, 16.037], [7.806, 5.509, 18.248], [9.166, 8.765, 16.55], [1.203, 1.849, 22.378], [1.206, 2.29, 13.743], [1.202, 3.316, 20.987], [1.205, 7.1, 22.373], [3.027, 9.974, 18.843], [1.101, 5.223, 15.809], [2.733, 5.772, 17.21], [6.462, 0.558, 22.751], [4.705, 3.31, 20.985], [2.955, 5.807, 22.739], [9.958, 9.686, 21.28], [8.201, 5.842, 20.796], [2.954, 4.43, 21.274], [8.203, 3.315, 20.989], [1.197, 5.84, 20.793], [0.026, 2.115, 18.771], [1.529, 2.707, 16.678], [6.446, 9.641, 19.195], [9.148, 0.303, 16.235], [5.287, 0.149, 14.138], [2.956, 8.247, 22.805], [1.073, 5.343, 18.309], [2.757, 9.164, 16.639], [1.416, 7.643, 17.193], [6.456, 5.807, 22.753], [9.062, 5.11, 16.603], [6.456, 8.248, 22.81], [2.035, 3.698, 14.84], [6.461, 9.682, 21.282], [8.214, 0.591, 20.798], [1.727, 1.216, 18.328], [8.294, 8.772, 18.53], [6.454, 4.434, 21.279], [3.914, 7.394, 16.781], [9.953, 3.0, 22.806], [2.956, 0.557, 22.747], [8.207, 7.096, 22.381], [2.955, 2.998, 22.805], [5.508, 2.33, 15.759], [6.939, 7.272, 17.913], [1.208, 8.566, 20.983], [9.952, 5.808, 22.749], [2.959, 9.682, 21.28], [8.586, 0.292, 18.18], [0.639, 7.297, 19.243], [3.622, 3.997, 13.49], [5.199, 4.01, 14.651], [10.054, 5.264, 13.255], [7.924, 3.258, 11.232], [3.585, 10.278, 13.373], [10.082, 9.1, 19.332], [6.356, 7.395, 14.657], [6.407, 4.812, 16.567], [7.209, 0.21, 15.804], [8.034, 3.781, 15.428], [9.462, 6.703, 14.539], [5.772, 6.89, 16.411], [6.475, 4.303, 19.145], [6.099, 8.982, 13.48], [7.805, 6.847, 13.77]]}, "structure_after_r2SCAN": {"cell_angstrom": [10.5, 10.5, 28.0], "elements": "O O Si O O O O Si Si O O Si O O O Si O O Si Si Si O O Si O O O Si O O Si Si O O O O O Si Si O O O Si Si O O Si O O Si O O O O O O O O O Si O Si Si O O O O Si Si O O Si O Hf O Hf O Hf Hf O O Hf Hf O O O O Hf O O O O O O O Hf O Hf O Hf O Hf O O Hf O O Hf O O O Hf O Hf O O O O O Hf O O O Hf O O O O Hf Hf O Hf Hf Hf O O O Hf O O O O O Hf O Mg O Mg Mg O Ga O O O O Mg O Mg O Mg Ga", "tags": "01110100010100111001001000001100110001001010111011101010000110101111011111221112112122221122211211111212211122222222111112111212122112122221122211111111111111111", "positions_angstrom": [[2.293, 9.936, 7.166], [7.852, 0.727, 10.099], [5.543, 0.711, 15.472], [2.257, 8.045, 11.126], [10.026, 10.475, 7.371], [8.608, 6.129, 12.053], [7.614, 9.796, 6.062], [3.198, 8.731, 6.572], [0.568, 2.601, 8.639], [3.251, 1.115, 12.097], [9.346, 1.275, 5.274], [4.375, 1.717, 11.134], [1.461, 1.271, 8.647], [9.196, 4.045, 5.406], [3.678, 6.489, 12.647], [6.194, 6.444, 9.787], [7.631, 8.403, 12.496], [6.15, 9.936, 8.218], [1.002, 10.329, 8.065], [6.568, 3.92, 11.828], [3.392, 6.002, 7.448], [3.493, 7.612, 7.724], [6.718, 4.381, 13.425], [0.441, 7.893, 5.771], [5.853, 1.203, 6.256], [0.282, 7.858, 7.413], [1.754, 5.787, 7.514], [6.083, 5.442, 6.713], [7.525, 7.39, 10.037], [5.262, 0.46, 10.555], [0.398, 6.431, 8.223], [9.341, 2.633, 6.195], [6.229, 5.126, 10.762], [3.679, 2.508, 9.895], [2.081, 8.043, 5.499], [0.166, 2.857, 7.097], [4.703, 9.292, 6.09], [3.042, 3.937, 9.581], [6.062, 10.117, 6.601], [10.09, 9.16, 5.19], [3.053, 4.83, 10.906], [6.029, 2.026, 8.717], [3.807, 7.656, 11.514], [9.2, 10.286, 5.966], [0.905, 9.404, 9.394], [1.479, 3.788, 9.203], [10.14, 2.007, 13.414], [9.614, 5.577, 7.627], [9.779, 1.574, 11.881], [2.908, 5.078, 12.474], [9.708, 2.518, 9.488], [6.267, 6.156, 8.156], [4.406, 8.91, 12.312], [4.55, 5.86, 6.246], [8.605, 2.446, 16.649], [10.116, 6.56, 5.259], [7.469, 5.895, 5.94], [5.995, 3.833, 6.717], [8.076, 2.392, 7.174], [6.372, 0.586, 9.398], [9.488, 3.456, 13.884], [9.087, 5.544, 6.051], [8.779, 1.967, 10.678], [3.85, 4.76, 8.417], [9.92, 8.348, 11.236], [1.392, 5.002, 13.016], [4.825, 7.232, 10.291], [0.812, 8.186, 10.413], [6.465, 2.39, 7.199], [5.392, 2.794, 11.826], [0.542, 6.691, 9.77], [8.466, 7.607, 11.353], [6.084, 1.9, 18.331], [-0.225, 3.785, 17.291], [4.504, 0.566, 20.602], [7.996, 1.828, 22.181], [9.113, 6.883, 18.212], [9.962, 6.852, 16.305], [4.77, 3.537, 17.691], [6.242, 2.979, 22.61], [3.339, 4.712, 18.574], [8.12, 2.056, 18.737], [9.742, 4.414, 21.078], [0.912, 10.461, 16.779], [4.503, 5.816, 20.596], [9.749, 0.538, 22.555], [0.992, 0.572, 20.597], [4.498, 7.076, 22.178], [9.558, 0.813, 14.308], [8.963, 4.116, 18.827], [9.751, 8.229, 22.608], [7.999, 8.544, 20.794], [4.5, 8.543, 20.789], [2.555, 9.477, 14.602], [4.543, 10.353, 16.521], [4.496, 1.828, 22.181], [3.432, 1.986, 18.184], [4.733, 0.372, 18.52], [3.535, 4.352, 16.023], [7.544, 5.486, 18.018], [8.977, 8.715, 16.374], [0.993, 1.829, 22.18], [1.223, 2.157, 13.7], [0.993, 3.296, 20.788], [0.995, 7.079, 22.174], [2.821, 9.94, 18.638], [0.954, 5.202, 15.638], [2.477, 5.759, 17.122], [6.252, 0.538, 22.552], [4.496, 3.29, 20.786], [2.745, 5.786, 22.54], [9.748, 9.666, 21.081], [7.991, 5.822, 20.597], [2.744, 4.409, 21.076], [7.993, 3.295, 20.79], [0.987, 5.819, 20.594], [-0.216, 2.082, 18.617], [1.342, 2.691, 16.584], [6.232, 9.624, 19.006], [9.022, 0.242, 16.074], [5.138, 0.196, 13.991], [2.746, 8.226, 22.606], [0.702, 5.408, 18.069], [2.567, 9.142, 16.503], [1.211, 7.655, 17.054], [6.246, 5.787, 22.554], [8.829, 5.068, 16.394], [6.246, 8.228, 22.611], [1.928, 3.662, 14.76], [6.251, 9.662, 21.084], [8.004, 0.571, 20.599], [1.494, 1.187, 18.182], [8.06, 8.742, 18.334], [6.244, 4.413, 21.08], [3.682, 7.357, 16.648], [9.743, 2.98, 22.608], [2.746, 0.537, 22.548], [7.997, 7.076, 22.182], [2.745, 2.978, 22.606], [5.314, 2.309, 15.684], [6.693, 7.266, 17.718], [0.998, 8.546, 20.784], [9.742, 5.788, 22.55], [2.749, 9.662, 21.081], [8.349, 0.254, 17.983], [0.378, 7.301, 19.083], [3.579, 4.006, 13.491], [5.124, 4.056, 14.689], [9.999, 5.252, 13.153], [7.884, 3.187, 11.243], [3.46, 10.262, 13.254], [9.865, 9.09, 19.132], [6.214, 7.37, 14.504], [6.152, 4.809, 16.402], [7.067, 0.193, 15.592], [7.921, 3.716, 15.172], [9.36, 6.675, 14.417], [5.531, 6.902, 16.229], [6.188, 4.358, 18.972], [6.053, 9.04, 13.408], [7.7, 6.828, 13.678]]}, "run_times": ["melt and quench of 2 cells with the learned potential PET-MAD, 64 runs (161 atoms): 2,047 to 5,762 s each on 4 vCPUs (AMD EPYC, Intel Xeon).", "r²SCAN relaxation, 128 runs (161 atoms): 95 to 1,109 s each on 16 vCPUs (AMD EPYC, Intel Xeon).", "HSE06 single point, 4 runs (161 atoms): 437 to 727 s each on 16 vCPUs (AMD EPYC, Intel Xeon)."]}